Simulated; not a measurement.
{"formula": "YCu2Cl6", "space_group": "P-1", "property": "relaxed structure and formation energy", "method": {"name": "r²SCAN+U+rVV10 (U = 3 eV on Cu)", "program": "dft", "known_error": "On oxides, oxysalts and halides of mono- and divalent Cu in our tests, each left out of the fit of its elements' energies, it missed measured formation enthalpies by 0.02 eV per atom on average. Its competing phases and elements may have used any of our builds. Put on one zero, their energies agreed within 0.13 meV per atom in nine of ten, but about one magnetic run in fifty ended in another state."}, "notes": ["A learned potential took the relaxation's first steps, and DFT finished it. No distortion of lower symmetry was looked for, except any that an order of spins or orbitals brings, so the crystal may be unstable against one.", "The hull is built from a list of measured and predicted phases of these elements, in the same method. Most of those were relaxed by a learned potential and then loosely by DFT, which in a few left the potential's cell as it was.", "The energies of the metals with a U, and of O₂, F₂ and Cl₂, each have a shift that is fitted to measured formation enthalpies.", "A label such as Cu1 counts that element's sites, in the structure's order.", "Our list of phases has no other structure of this formula, so none was compared.", "Its gap is called direct or indirect in the zone of the magnetic cell, which is twice as large as the crystal's primitive cell and folds its bands.", "In our tests on five chlorides and bromides, the gap in r²SCAN with a U was up to 1.5 eV too narrow.", "r²SCAN+U+rVV10 can choose the wrong magnetic order, or give one to a crystal that really has none.", "With a U, an order of the d orbitals can distort a crystal far more than it really does."], "caution": "Some of these results are doubtful; see the notes after them.", "values": {"formation_energy_eV_per_atom": -1.514, "energy_above_hull_meV_per_atom": 62, "band_gap_eV": 0.65, "gap_is_direct": false, "least_direct_gap_eV": 0.66, "density_g_per_cm3": 3.25, "volume_Å3_per_atom": 24.31, "magnetic_order": "antiferromagnetic", "kind_of_order_is_decided_in_this_method": true, "net_moment_μB_per_formula_unit": 0.0, "dimensions_of_bonding": 3, "is_polar": false, "nearest_neighbours_Å": {"Cu–Cl": 2.22, "Y–Cl": 2.57}, "neighbours": {"Y": "6 Cl at 2.57 to 2.75 Å [YCl₆ octahedron, angles 80 to 102°]", "Cu1 and Cu2": "4 Cl at 2.22 to 2.42 Å and 1 Cu at 2.63 Å [CuCl₄, with angles of 89 to 154°]", "Cl1": "2 Cu at 2.22 Å (120° apart)", "Cl2 and Cl5": "1 Cu at 2.27 to 2.30 Å and 1 Y at 2.57 to 2.59 Å", "Cl3": "2 Y at 2.59 and 2.69 Å (96° apart)", "Cl4": "1 Cu at 2.42 Å and 2 Y at 2.67 and 2.75 Å", "Cl6": "3 Cu (1 at 2.28, 1 at 2.36 and 1 at 2.38 Å)"}, "shortest_distances_of_other_pairs_Å": {"Y–Cu": 3.78, "Y–Y": 3.93}, "lowest_mixture_of_other_formulas": [{"formula": "YCl3", "space_group": "Cmcm", "share_of_atoms": 0.444, "formation_energy_eV_per_atom": -2.621, "structure_is_from": "our own calculations"}, {"formula": "CuCl2", "space_group": "C2/m", "share_of_atoms": 0.333, "formation_energy_eV_per_atom": -0.754, "structure_is_from": "the Materials Project"}, {"formula": "CuCl", "space_group": "F-43m", "share_of_atoms": 0.222, "formation_energy_eV_per_atom": -0.718, "structure_is_from": "the Materials Project"}], "energy_above_that_mixture_meV_per_atom": 62}, "structure": {"cell": {"a": 6.247, "b": 8.451, "c": 8.586, "alpha": 89, "beta": 78.5, "gamma": 80.21}, "sites": [["Y", "2i", 0.2349, 0.397, 0.1082], ["Cu", "2i", 0.2612, 0.9072, 0.2572], ["Cu", "2i", 0.287, 0.1294, 0.4603], ["Cl", "2i", 0.0747, 0.7886, 0.4608], ["Cl", "2i", 0.1347, 0.1145, 0.1092], ["Cl", "2i", 0.1609, 0.4381, 0.8104], ["Cl", "2i", 0.3523, 0.6958, 0.056], ["Cl", "2i", 0.3671, 0.3771, 0.3763], ["Cl", "2i", 0.4089, 0.0222, 0.6921]], "relaxed_in": "r²SCAN+U+rVV10 (U = 3 eV on Cu)", "before_relaxation": {"source": "a calculated one from the Alexandria database", "space_group": "C2/c", "cell": {"a": 13.546, "b": 12.332, "c": 6.731, "beta": 108.44}, "sites": [["Y", "4e", 0, 0.0901, 0.25], ["Cu", "8f", 0.0797, 0.4109, 0.1461], ["Cl", "8f", 0.1112, 0.4321, 0.5097], ["Cl", "8f", 0.1176, 0.0615, 0.6441], ["Cl", "8f", 0.1183, 0.2352, 0.1419]]}}, "notes_on_the_results": {"notes": ["The crystal's relaxation began in space group C2/c with 18 atoms in the primitive cell, and didn't keep that symmetry.", "Through its 6 Cl, Y shares edges with 2 Y, and corners with 4 Cu. Through its 4 Cl, Cu1 shares corners with 3 Y and 3 Cu (Cu–Cl–Cu 69 to 120°). Through its 4 Cl, Cu2 shares an edge with 1 Cu, and corners with 1 Y and 3 Cu (Cu–Cl–Cu 69 to 120°).", "The formation energy is relative to hcp Y (ferromagnetic in r²SCAN+rVV10, unlike the real metal; the moments lower that metal by about 40 meV per Y atom), Cu's fitted energy and Cl₂'s fitted energy.", "The YCl₃ in the mixture lies 29 meV per atom below a measured form, which is in space group C2/m (COD 1528118).", "Occupations of the d shells' natural orbitals, out of 1 for each spin, with U = 3 eV on Cu: Cu2, majority 1.00 × 4, 0.99 and minority 1.00 × 3, 0.99, 0.54; Cu1, majority 1.00 × 2, 0.99 × 2, 0.95 and minority 1.00 × 2, 0.99, 0.98, 0.91.", "The electrons with a U may settle in several states, and this is the lowest that a search found in this cell. The orbitals with a U have less symmetry than the starting structure, and the atoms were free to follow."]}, "run_times": {"relaxation_and_ground_state": ["The learned potential PET-MAD, first guess at the structure, which DFT may not use (18 atoms): 16 s on 4 vCPUs (AMD EPYC).", "r²SCAN+U+rVV10 single point, 66 runs: from 7 s (18 atoms, 75 k-points, light settings) to 9.8 min (72 atoms, 64 k-points, spin-polarised) on 16 vCPUs, summing to 67 min.", "r²SCAN+U+rVV10 search for the lowest filling of the orbitals, 4 runs (spin-polarised, light settings): from 4.0 min (18 atoms, 9 k-points) to 15 min (36 atoms, 6 k-points) on 4 vCPUs (Intel Xeon), summing to 29 min.", "r²SCAN+U+rVV10 search for the lowest filling of the orbitals, 3 runs (spin-polarised, light settings): from 46 s (36 atoms, 6 k-points) to 23 min (72 atoms, 4 k-points) on 16 vCPUs (Intel Xeon), summing to 26 min.", "r²SCAN+U+rVV10 relaxation, 14 runs (spin-polarised): from 44 s (18 atoms, 45 k-points, 4 steps) to 11 min (72 atoms, 12 k-points, 16 steps) on 16 vCPUs, summing to 57 min.", "r²SCAN+U+rVV10 single point, 2 runs (spin-polarised, light settings): 1.9 min (18 atoms, 75 k-points) and 14 min (72 atoms, 20 k-points) on 16 vCPUs (Intel Xeon).", "r²SCAN+U+rVV10 relaxation, 5 runs (spin-polarised): from 31 s (18 atoms, 45 k-points, 6 steps) to 3.5 min (36 atoms, 30 k-points, 6 steps) on 16 vCPUs (Intel Xeon), summing to 9.3 min.", "r²SCAN+U+rVV10 single point, 41 runs (spin-polarised): from 12 s (18 atoms, 24 k-points) to 2.2 min (36 atoms, 48 k-points) on 16 vCPUs (Intel Xeon), summing to 28 min.", "r²SCAN+U+rVV10 single point, 3 runs: from 24 s (18 atoms, 45 k-points, light settings) to 2.7 min (36 atoms, 12 k-points, spin-polarised) on 4 vCPUs (Intel Xeon), summing to 3.9 min.", "r²SCAN+U+rVV10 single point with band energies, 2 runs (36 atoms, 48 k-points, spin-polarised): 2.3 min (bands at 106 k-points) and 2.9 min (bands at 39 k-points) on 16 vCPUs (Intel Xeon).", "Together these used 58 vCPU-hours."]}}